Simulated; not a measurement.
{"formula": "Zr3TiCo8", "space_group": "R3m", "property": "relaxed structure and formation energy", "method": {"name": "r²SCAN", "program": "dft", "known_error": "On magnetic metals in our tests, it missed measured formation enthalpies by 0.08 eV per atom and volumes by 2% on average. Its competing phases and elements may have used any of our builds. Put on one zero, their energies agreed within 0.13 meV per atom in nine of ten, but about one magnetic run in fifty ended in another state."}, "notes": ["A learned potential took the relaxation's first steps, and DFT finished it. No distortion of lower symmetry was looked for, except any that an order of spins or orbitals brings, so the crystal may be unstable against one.", "The hull is built from a list of measured and predicted phases of these elements, in the same method. Most of those were relaxed by a learned potential and then loosely by DFT, which in a few left the potential's cell as it was.", "In our tests the cohesive energies of 22 transition metals missed by 0.4 eV per atom on average, and a compound carries its elements' errors in proportion.", "The states at the Fermi level are averaged over about 0.1 eV.", "A label such as Zr1 counts that element's sites, in the structure's order.", "The formation energy is relative to ω-Zr (lower in r²SCAN than its usual form), ω-Ti (lower in r²SCAN than its usual form) and ferromagnetic fcc Co (lower in r²SCAN than its usual form).", "Our list of phases has no other structure of this formula, so none was compared.", "r²SCAN puts the magnetic metals Cr, Fe and Co too low in energy beside many of their compounds, so one that has been made can seem unstable, most of all where that element is among its competing phases. In our tests, the formation energies of CoSb, Co₂P, Zr₂Co, HfCo₂, FeGe, FeSi and Cr₃Si lay about 0.1 to 0.2 eV per atom above measured ones, but those of Pt's alloys with Cr or Fe (CrPt₃, FePt, FePt₃ and Fe₃Pt) lay about as far below.", "r²SCAN can give a metal moments that are too large, or that the real one lacks, and can choose the wrong order."], "values": {"formation_energy_eV_per_atom": -0.214, "energy_above_hull_meV_per_atom": 49, "cohesive_energy_eV_per_atom": 5.18, "band_gap_eV": 0.0, "states_at_fermi_level_per_eV_per_atom": 0.61, "unenhanced_sommerfeld_coefficient_mJ_per_K2_per_mol_of_atoms": 1.43, "density_g_per_cm3": 8.06, "volume_Å3_per_atom": 13.61, "magnetic_order": "ferrimagnetic", "kind_of_order_is_decided_in_this_method": true, "net_moment_μB_per_formula_unit": 8.1, "dimensions_of_bonding": 3, "is_polar": true, "nearest_neighbours_Å": {"Co–Co": 2.42, "Zr–Co": 2.79, "Ti–Co": 2.8}, "neighbours": {"Zr1": "12 Co (3 at 2.79, 3 at 2.85 and 6 at 2.87 Å), 3 Ti at 2.95 Å and 1 Zr at 3.02 Å", "Zr2": "12 Co (6 at 2.85, 3 at 2.86 and 3 at 2.89 Å) and 4 Zr at 3.02 Å", "Zr3": "12 Co (6 at 2.82, 3 at 2.87 and 3 at 2.95 Å), 1 Ti at 2.94 Å and 3 Zr at 3.02 Å", "Ti": "12 Co (3 at 2.80, 3 at 2.85 and 6 at 2.87 Å) and 4 Zr (1 at 2.94 and 3 at 2.95 Å)", "Co1": "6 Co at 2.42 Å, 3 Zr at 2.85 Å and 3 Ti at 2.85 Å [icosahedron]", "Co2": "6 Co at 2.45 Å and 6 Zr (3 at 2.86 and 3 at 2.87 Å) [icosahedron]", "Co3": "6 Co (3 at 2.42, 2 at 2.44 and 1 at 2.45 Å), 1 Ti at 2.80 Å and 5 Zr (2 at 2.85, 2 at 2.87 and 1 at 2.95 Å) [icosahedron]", "Co4": "6 Co at 2.42 to 2.45 Å, 4 Zr (1 at 2.79, 2 at 2.82 and 1 at 2.89 Å) and 2 Ti at 2.87 Å [icosahedron]"}, "lowest_mixture_of_other_formulas": [{"formula": "Zr6Co23", "space_group": "Fm-3m", "share_of_atoms": 0.569, "formation_energy_eV_per_atom": -0.195, "structure_is_from": "the Materials Project"}, {"formula": "ZrCo", "space_group": "Pm-3m", "share_of_atoms": 0.265, "formation_energy_eV_per_atom": -0.318, "structure_is_from": "the Materials Project"}, {"formula": "TiCo", "space_group": "Pm-3m", "share_of_atoms": 0.167, "formation_energy_eV_per_atom": -0.408, "structure_is_from": "the Materials Project"}], "energy_above_that_mixture_meV_per_atom": 49}, "structure": {"cell": {"a": 4.869, "c": 23.87}, "sites": [["Zr", "3a", 0, 0, 0], ["Zr", "3a", 0, 0, 0.1266], ["Zr", "3a", 0, 0, 0.506], ["Ti", "3a", 0, 0, 0.6292], ["Co", "3a", 0, 0, 0.3148], ["Co", "3a", 0, 0, 0.8148], ["Co", "9b", 0.1673, 0.8327, 0.3974], ["Co", "9b", 0.1661, 0.8339, 0.8991]], "relaxed_in": "r²SCAN", "before_relaxation": {"source": "a calculated one from the Alexandria database", "space_group": "R3m", "cell": {"a": 4.846, "c": 23.771}, "sites": [["Zr", "3a", 0, 0, 0], ["Zr", "3a", 0, 0, 0.1269], ["Zr", "3a", 0, 0, 0.5067], ["Ti", "3a", 0, 0, 0.6298], ["Co", "3a", 0, 0, 0.3151], ["Co", "3a", 0, 0, 0.8154], ["Co", "9b", 0.1674, 0.8326, 0.3976], ["Co", "9b", 0.1669, 0.8331, 0.8999]]}}, "notes_on_the_results": {"notes": ["The relaxed crystal is itself among the listed phases, one from Alexandria."]}, "run_times": {"relaxation_and_ground_state": ["The learned potential PET-OMat, first guess at the structure, which DFT may not use (12 atoms): 8 s on 4 vCPUs (Intel Xeon).", "r²SCAN single point, 2 runs (12 atoms, spin-polarised): 45 s (64 k-points) and 99 s (256 k-points, light settings) on 4 vCPUs (AMD EPYC).", "r²SCAN relaxation, 3 runs (12 atoms, spin-polarised): from 25 s (256 k-points, 5 steps) to 57 s (256 k-points, 7 steps) on 16 vCPUs (AMD EPYC), summing to 2.1 min.", "r²SCAN single point, 15 runs (12 atoms, 256 k-points, light settings): from 28 s to 56 s (spin-polarised) on 4 vCPUs, summing to 10 min.", "r²SCAN single point, 59 runs (spin-polarised): from 15 s (24 atoms, 128 k-points, light settings) to 2.6 min (12 atoms, 256 k-points, light settings) on 16 vCPUs (AMD EPYC), summing to 51 min.", "r²SCAN single point with band energies (12 atoms, 500 k-points, bands at 154 k-points, spin-polarised): 38 s on 16 vCPUs (AMD EPYC).", "Together these used 15 vCPU-hours."]}}